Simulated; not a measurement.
{"formula": "Ca2Ni5Cu5", "space_group": "Pmmm", "property": "electric field gradients and quadrupole couplings", "method": {"name": "r²SCAN", "program": "our DFT code", "known_error": "In our tests on 74 crystals, none a known magnet or with a U, 83 quadrupole couplings lay typically 10% from the measured ones, but small ones can be far off, and in four salts with nearly degenerate d orbitals Fe's Mössbauer splittings were mostly 1.6 to 3 times too large."}, "notes": ["The gradients are for atoms at rest. Vzz is the tensor's principal value of largest size. A coupling is the size of eQVzz/h, for the isotope's tabulated quadrupole moment Q (Stone, IAEA, INDC(NDS)-0833, 2021). A site's number counts its element's sites in the structure's order.", "The gradients are those of the magnetic state, whose order, uneven filling of the orbitals or slight distortion can give a site a gradient or an asymmetry that the structure's symmetry forbids. Where it makes a site's atoms differ, the largest is given. An NQR line leaves out the hyperfine field of that order, which would split it."], "caution": "Some of these results are doubtful; see the notes after them.", "structure": {"cell": {"a": 3.95, "b": 4.911, "c": 8.592}, "sites": [["Ca", "1a", 0, 0, 0], ["Ca", "1g", 0, 0.5, 0.5], ["Ni", "1d", 0.5, 0, 0.5], ["Ni", "4v", 0.5, 0.2509, 0.2534], ["Cu", "1f", 0.5, 0.5, 0], ["Cu", "2q", 0, 0, 0.3328], ["Cu", "2r", 0, 0.5, 0.173]], "relaxed_in": "r²SCAN", "starting_structure": "a calculated one from the Open Quantum Materials Database"}, "values": {"sites": {"Ca1": {"Vzz_1e21_V_per_m2": 1.98, "asymmetry": 0.48, "isotope": "43Ca", "quadrupole_coupling_size_MHz": 1.96, "highest_NQR_line_MHz": 0.409}, "Ca2": {"Vzz_1e21_V_per_m2": 1.87, "asymmetry": 0.09, "isotope": "43Ca", "quadrupole_coupling_size_MHz": 1.84, "highest_NQR_line_MHz": 0.394}, "Ni1": {"Vzz_1e21_V_per_m2": 3.17, "asymmetry": 0.55, "isotope": "61Ni", "quadrupole_coupling_size_MHz": 12.4, "highest_NQR_line_MHz": 6.52}, "Ni2": {"Vzz_1e21_V_per_m2": 2.48, "asymmetry": 0.04, "isotope": "61Ni", "quadrupole_coupling_size_MHz": 9.72, "highest_NQR_line_MHz": 4.86}, "Cu1": {"Vzz_1e21_V_per_m2": -5.76, "asymmetry": 0.76, "Vzz_axis": "along c", "isotope": "63Cu", "quadrupole_coupling_size_MHz": 30.7, "highest_NQR_line_MHz": 16.8}, "Cu2": {"Vzz_1e21_V_per_m2": -5.05, "asymmetry": 0.04, "Vzz_axis": "along a", "isotope": "63Cu", "quadrupole_coupling_size_MHz": 26.9, "highest_NQR_line_MHz": 13.4}, "Cu3": {"Vzz_1e21_V_per_m2": -5.41, "asymmetry": 0.28, "Vzz_axis": "along a", "isotope": "63Cu", "quadrupole_coupling_size_MHz": 28.8, "highest_NQR_line_MHz": 14.6}}}, "ground_state": {"method": "r²SCAN", "program": "our DFT code", "energy_above_hull_meV_per_atom": 2, "magnetic_order": "antiferromagnetic", "kind_of_order_is_decided_in_this_method": false}, "notes_on_the_results": {"notes": ["By Löwdin's projections, Cu1's d orbitals hold 9.76 electrons, and dxy + dx²−y² − (dxz + dyz)/2 − dz² is +0.04, with z along the axis of Vzz; Cu2's d orbitals hold 9.75 electrons, and dxy + dx²−y² − (dxz + dyz)/2 − dz² is +0.04, with z along the axis of Vzz; Cu3's d orbitals hold 9.76 electrons, and dxy + dx²−y² − (dxz + dyz)/2 − dz² is +0.04, with z along the axis of Vzz. These counts move charge from anions to cations, so they compare only between sites with like neighbours, and to about 0.03 electron. A positive imbalance makes Vzz more positive, but uneven p orbitals, which aren't counted, often outweigh it.", "The gradient at Ni1 and Ni2 is less sure than the known error says. In our repeats of gradients over 0.3 × 10²¹ V/m² that passed our other checks, our DFT code's and VASP's sizes differed by over a quarter at 17 of 48 sites of Ni and 12 of 44 of Ir, against 4% of all others.", "At Ca1, Ca2, Ni1 and Ni2, a coarser mesh of k-points may change the gradient by up to a quarter, or by 0.04 × 10²¹ V/m² where it is small.", "The remaining notes are on the crystal's structure and ground state.", "The magnetic order is undecided, since the lowest states are too close to rank with confidence. DFT often gives a metal weak moments that the real one lacks, so this one's may not be real."]}, "run_times": {"this_property": ["Our DFT code, r²SCAN single point with electric field gradients, 2 runs (24 atoms, spin-polarised): 90 s (280 k-points) and 2.4 min (560 k-points) on 16 vCPUs (AMD EPYC).", "Our DFT code, r²SCAN single point (24 atoms, 280 k-points, spin-polarised): 1.7 min on 16 vCPUs (AMD EPYC).", "Together these used 89 vCPU-minutes."]}}